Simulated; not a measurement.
{"formula": "Cu2MnIn", "space_group": "Fm-3m", "property": "relaxed structure and ground state", "method": {"name": "B3LYP", "program": "dft", "in_general": "The crystal is relaxed with density functional theory in a plane-wave PAW code, using B3LYP, a hybrid functional that was fitted to molecules, with a fifth of exact exchange, with spin. DFT starts from a learned potential's guess (PET-MAD or PET-OMat) where that lies near the starting structure, and from the starting structure too where the guess goes far. A few collinear magnetic orders are tried wherever a moment survives, and the relaxation keeps the starting symmetry unless such an order lowers it. All this is at 0 K, for perfectly ordered crystals, without zero-point energy, spin–orbit coupling, a Hubbard U or long-range dispersion forces. Here r²SCAN relaxes each crystal first and searches its magnetic orders. B3LYP then relaxes it again on a coarser k-mesh, and its energy is corrected to the usual mesh by the change that r²SCAN shows between the two. In HSE06, where we tested it, that leaves an error of about 2 meV per atom in an insulator, and up to 20 in a metal. Where both functionals give a crystal no moments and a gap of over 0.15 eV, and r²SCAN shows that the coarser mesh displaces its structure, that is corrected in the same way.", "caveats": ["In a magnetic alloy or element, B3LYP has several states of the d orbitals, and one of lower symmetry may lie below this one. In our tests in HSE06 one did in four of eight such metals, by 0.04 to 0.21 eV per atom. Opposed spins can themselves lower the symmetry and reach such a state, so the difference between the two orders may be off by as much."]}, "notes": ["In a magnetic alloy or element, B3LYP has several states of the d orbitals, and one of lower symmetry may lie below this one. In our tests in HSE06 one did in four of eight such metals, by 0.04 to 0.21 eV per atom. Opposed spins can themselves lower the symmetry and reach such a state, so the difference between the two orders may be off by as much.", "B3LYP began from r²SCAN's result, and ran on a coarser k-mesh. Its energy is corrected to the usual mesh by the change that r²SCAN shows between the two, which in a metal leaves it uncertain by 5 to 20 meV per atom."], "values": {"volume_Å3_per_atom": 15.99, "density_g_per_cm3": 7.71, "formation_energy_eV_per_atom": -0.057, "band_gap_eV": 0.0, "magnetic_order": "ferromagnetic", "net_spin_moment_μB_per_formula_unit": 4.21, "largest_atomic_spin_moment_μB": 4.24}, "structure": {"cell": {"a": 6.349}, "sites": [["Cu", "8c", 0.25, 0.25, 0.25], ["Mn", "4a", 0, 0, 0], ["In", "4b", 0.5, 0.5, 0.5]], "relaxed_in": "B3LYP", "starting_structure": "a measured one from the Crystallography Open Database", "before_relaxation": {"space_group": "Fm-3m", "cell": {"a": 6.187}, "sites": [["Cu", "8c", 0.25, 0.25, 0.25], ["Mn", "4a", 0, 0, 0], ["In", "4b", 0.5, 0.5, 0.5]]}}, "measured": ["Measured at an unlisted temperature: a = 6.187 Å (Physica Status Solidi, Sectio A: Applied Research 3, 959, 1970; COD 1524976). The relaxed volume is 8.1% larger."], "notes_on_the_results": {"notes": ["Relaxed Cu₂MnIn: space group Fm-3m, 4 atoms in the primitive cell, 15.99 Å³ per atom, 7.71 g/cm³", "Neighbours: Cu has 4 In at 2.75 Å, 4 Mn at 2.75 Å and 6 Cu at 3.17 Å. Mn has 8 Cu at 2.75 Å and 6 In at 3.17 Å. In has 8 Cu at 2.75 Å and 6 Mn at 3.17 Å.", "Formation energy: −0.057 eV per atom, from fcc Cu (space group Fm-3m), antiferromagnetic δ-Mn (space group Im-3m, not its usual form) and tetragonal In (space group I4/mmm).", "Magnetism: ferromagnetic, with a net moment of 4.21 μB per formula unit (μ₀M = 0.767 T). The moments within atomic spheres, whose radii are about 0.4 of each atom's shortest bond and so grow with it, are Mn 4.24, In −0.05 μB. r²SCAN searched the magnetic orders from five collinear starts, and its best with opposed spins was then relaxed in B3LYP too. In B3LYP that lies 21 meV per Mn above parallel spins, give or take 80 on these k-meshes, which is too little to rank them. In r²SCAN itself, the best order with opposed spins lies 54 meV per Mn above parallel spins.", "r²SCAN had relaxed the crystal to 14.69 Å³ per atom.", "Band gap (B3LYP): none, so it is a metal."]}, "run_times": {"this_calculation": ["r²SCAN single point, 11 runs (spin-polarised): from 5 s (4 atoms, 6×6×6 k-mesh) to 20 s (8 atoms, 648 k-points) on 4 vCPUs (AMD EPYC), summing to 2.1 min.", "r²SCAN relaxation (4 atoms, 9×9×9 k-mesh, spin-polarised, 5 steps): 9 s on 4 vCPUs (AMD EPYC).", "r²SCAN relaxation, 2 runs (spin-polarised): 7 s (4 atoms, 15×15×15 k-mesh, 2 steps) and 8 s (8 atoms, 360 k-points, 5 steps) on 16 vCPUs (Intel Xeon).", "B3LYP single point, 4 runs (spin-polarised): from 57 s (4 atoms, 432 k-points) to 5.3 min (8 atoms, 216 k-points) on 16 vCPUs, summing to 14 min.", "B3LYP relaxation, 2 runs (spin-polarised, 6 steps): 7.0 min (4 atoms, 432 k-points) and 22 min (8 atoms, 216 k-points) on 16 vCPUs (Intel Xeon).", "Together these used 12 vCPU-hours."]}}